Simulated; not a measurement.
{"formula": "Pt5Zn", "space_group": "Cmmm", "property": "plasma frequency and Fermi velocity", "method": {"name": "r²SCAN", "program": "The DFT code and BoltzTraP2 26.3.1", "known_error": "In our tests on 28 metals, its plasma frequencies missed the measured ones by 13% in the median and were mostly too high, most of all in the magnets Fe and FeSn, at 1.7 and 2.6 times the measured."}, "notes": ["BoltzTraP2 interpolated the bands from 2448 irreducible k-points. The sums over the Fermi surface are at 300 K, without spin–orbit coupling. The plasma frequency is Drude's, unscreened. All electrons are taken to have one mean free path λ, which isn't calculated. Correlations that make electrons heavier are left out."], "structure": {"cell": {"a": 3.917, "b": 11.724, "c": 3.903}, "sites": [["Pt", "2a", 0, 0, 0], ["Pt", "4i", 0, 0.3335, 0], ["Pt", "4j", 0, 0.161, 0.5], ["Zn", "2c", 0.5, 0, 0.5]], "relaxed_in": "r²SCAN", "starting_structure": "a calculated one from the Alexandria database"}, "values": {"plasma_frequency_eV": 4.89, "rms_fermi_velocity_1e5_m_per_s": 4.2, "resistivity_times_mean_free_path_1e-16_ohm_m2": 9.89, "lowest_plasma_frequency_eV": 4.03, "highest_plasma_frequency_eV": 5.47, "resistivity_times_mean_free_path_along_best_axis_1e-16_ohm_m2": 7.79, "resistivity_times_mean_free_path_along_worst_axis_1e-16_ohm_m2": 14.6}, "ground_state": {"method": "r²SCAN", "program": "dft", "energy_above_hull_meV_per_atom": 0, "magnetic_order": "none"}, "notes_on_the_results": {"notes": ["The plasma frequency is 5.47 eV along a, 5.04 along c and 4.03 along b, with a root mean square of 4.89. On their own k-mesh, these sums have 0.77 states per eV and atom at the Fermi level.", "The resistivity times λ is 7.79 × 10⁻¹⁶ Ω m² along a, 9.39 along c and 14.6 along b, with a harmonic mean of 9.89."]}, "run_times": {"this_property": ["r²SCAN single point with band energies, 4 runs (6 atoms, 480 k-points): from 14 s (bands at 149 k-points) to 31 s (bands at 320 k-points) on 4 vCPUs (AMD EPYC), summing to 1.7 min.", "r²SCAN single point with band energies, 4 runs (6 atoms, 480 k-points): from 10 s (bands at 375 k-points) to 21 s (bands at 1,224 k-points) on 16 vCPUs (AMD EPYC), summing to 62 s.", "BoltzTraP2, band interpolation and Boltzmann transport, 4 runs (6 atoms, 7 bands): from 10 s (375 irreducible k-points) to 36 s (2,448 irreducible k-points) on 4 vCPUs (Intel Xeon), summing to 68 s.", "Together these used 28 vCPU-minutes."]}}